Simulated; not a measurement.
{"series": "Ions by the loss of CH from the acetylenes HC≡CX, in the gas", "what_changes": "the group X", "about": "These values are gathered from the members' own records, and the series may have further members that aren't given here. A pair of members is compared in the methods that have both. The methods disagree on it if two put it in opposite orders, each by more than any stated margin, and it's otherwise too close to tell if one is within that margin. Signs are counted likewise. A percentage is null where the mean size is within the margin. Agreement between methods doesn't show that they're right.", "quantities": [{"quantity": "the threshold at 0 K of dissociative ionisation, in eV", "methods_and_checks": ["A threshold is the least energy that an electron has to bring for the parts at rest, with no barrier or resonance calculated, and a negative one means that the step gives out energy. Single points in PySCF, in a triple-zeta basis with diffuse functions (quadruple zeta for CCSD(T)), on ωB97X-D3(BJ) structures, with a shared spin–orbit shift and, unless the value is vertical, zero-point energy. A member may never have been made. Each ion has the lowest form that any start reached. Other isomers weren't searched for, and may lie lower. The check that follows covers only the members that are marked as within it. On 16 measured thresholds of dissociative ionisation (of halomethanes, three hydrides and three carbonyls), ωB97M-V is off by a mean of 0.25 eV (2.1%), which passes the limit of 3% that was set beforehand, as do its trends."], "members": [{"member": "e⁻ + C2H2 → CH⁺ + CH + 2 e⁻", "note": "It's within the check.", "ωB97M-V": 20.48, "PBE0-D3(BJ)": 20.94, "r²SCAN-D4": 20.95, "B2GP-PLYP-D3(BJ)": 20.66, "CCSD(T)": 20.36}, {"member": "e⁻ + C2HF → CF⁺ + CH + 2 e⁻", "note": "It's within the check.", "ωB97M-V": 16.56, "PBE0-D3(BJ)": 17.03, "r²SCAN-D4": 17.03, "B2GP-PLYP-D3(BJ)": 16.75, "CCSD(T)": 16.49}, {"member": "e⁻ + C4H2 → CHCC⁺ + CH + 2 e⁻", "note": "It's within the check.", "ωB97M-V": 17.82, "PBE0-D3(BJ)": 18.21, "r²SCAN-D4": 18.19, "B2GP-PLYP-D3(BJ)": 17.94, "CCSD(T)": 17.77}, {"member": "e⁻ + HC3N → NCC⁺ + CH + 2 e⁻", "note": "It's within the check.", "ωB97M-V": 20.02, "PBE0-D3(BJ)": 20.44, "r²SCAN-D4": 20.43, "B2GP-PLYP-D3(BJ)": 20.16, "CCSD(T)": 19.91}], "agreement": {"margin": 0.05, "all methods": {"on_each_member's_sign": {"agree": 4, "disagree": 0}, "on_each_pair's_order": {"agree": 6, "disagree": 0}}, "PBE0-D3(BJ) against ωB97M-V": {"on_each_member's_sign": {"agree": 4, "disagree": 0}, "on_each_pair's_order": {"agree": 6, "disagree": 0}, "mean_difference": 0.435, "mean_absolute_difference_as_percent_of_the_mean_size": 2.3, "mean_absolute_difference_in_changes_between_members_as_percent_of_their_mean_size": 2.0}, "r²SCAN-D4 against ωB97M-V": {"on_each_member's_sign": {"agree": 4, "disagree": 0}, "on_each_pair's_order": {"agree": 6, "disagree": 0}, "mean_difference": 0.43, "mean_absolute_difference_as_percent_of_the_mean_size": 2.3, "mean_absolute_difference_in_changes_between_members_as_percent_of_their_mean_size": 2.6}, "B2GP-PLYP-D3(BJ) against ωB97M-V": {"on_each_member's_sign": {"agree": 4, "disagree": 0}, "on_each_pair's_order": {"agree": 6, "disagree": 0}, "mean_difference": 0.158, "mean_absolute_difference_as_percent_of_the_mean_size": 0.8, "mean_absolute_difference_in_changes_between_members_as_percent_of_their_mean_size": 1.8}, "CCSD(T) against ωB97M-V": {"on_each_member's_sign": {"agree": 4, "disagree": 0}, "on_each_pair's_order": {"agree": 6, "disagree": 0}, "mean_difference": -0.0875, "mean_absolute_difference_as_percent_of_the_mean_size": 0.5, "mean_absolute_difference_in_changes_between_members_as_percent_of_their_mean_size": 1.8}}}, {"quantity": "the threshold at 0 K of dissociative attachment, with the electron on what remains, in eV", "methods_and_checks": ["A threshold is the least energy that an electron has to bring for the parts at rest, with no barrier or resonance calculated, and a negative one means that the step gives out energy. Single points in PySCF, in a triple-zeta basis with diffuse functions (quadruple zeta for CCSD(T)), on ωB97X-D3(BJ) structures, with a shared spin–orbit shift and, unless the value is vertical, zero-point energy. A member may never have been made. Each ion has the lowest form that any start reached. Other isomers weren't searched for, and may lie lower. Thresholds of attachment aren't checked against measurements."], "members": [{"member": "e⁻ + C2H2 → CH⁻ + CH", "ωB97M-V": 8.58, "PBE0-D3(BJ)": 8.56, "r²SCAN-D4": 8.47, "B2GP-PLYP-D3(BJ)": 8.68, "CCSD(T)": 8.58}, {"member": "e⁻ + C2HF → CF⁻ + CH", "ωB97M-V": 7.0, "PBE0-D3(BJ)": 7.06, "r²SCAN-D4": 6.88, "B2GP-PLYP-D3(BJ)": 7.07, "CCSD(T)": 7.01}, {"member": "e⁻ + C4H2 → CHCC⁻ + CH", "note": "The singlet of CHCC⁻ lies too close to its triplet to be sure of its spin.", "ωB97M-V": 6.78, "PBE0-D3(BJ)": 6.81, "r²SCAN-D4": 6.67, "B2GP-PLYP-D3(BJ)": 7.05, "CCSD(T)": 6.88}, {"member": "e⁻ + HC3N → NCC⁻ + CH", "ωB97M-V": 6.32, "PBE0-D3(BJ)": 6.35, "r²SCAN-D4": 6.24, "B2GP-PLYP-D3(BJ)": 6.6, "CCSD(T)": 6.43}], "agreement": {"margin": 0.05, "all methods": {"on_each_member's_sign": {"agree": 4, "disagree": 0}, "on_each_pair's_order": {"agree": 5, "disagree": 0, "too_close_to_tell": 1}}, "PBE0-D3(BJ) against ωB97M-V": {"on_each_member's_sign": {"agree": 4, "disagree": 0}, "on_each_pair's_order": {"agree": 6, "disagree": 0}, "mean_difference": 0.025, "mean_absolute_difference_as_percent_of_the_mean_size": 0.5, "mean_absolute_difference_in_changes_between_members_as_percent_of_their_mean_size": 3.4}, "r²SCAN-D4 against ωB97M-V": {"on_each_member's_sign": {"agree": 4, "disagree": 0}, "on_each_pair's_order": {"agree": 6, "disagree": 0}, "mean_difference": -0.105, "mean_absolute_difference_as_percent_of_the_mean_size": 1.5, "mean_absolute_difference_in_changes_between_members_as_percent_of_their_mean_size": 1.7}, "B2GP-PLYP-D3(BJ) against ωB97M-V": {"on_each_member's_sign": {"agree": 4, "disagree": 0}, "on_each_pair's_order": {"agree": 5, "disagree": 0, "too_close_to_tell": 1}, "mean_difference": 0.18, "mean_absolute_difference_as_percent_of_the_mean_size": 2.5, "mean_absolute_difference_in_changes_between_members_as_percent_of_their_mean_size": 11.4}, "CCSD(T) against ωB97M-V": {"on_each_member's_sign": {"agree": 4, "disagree": 0}, "on_each_pair's_order": {"agree": 6, "disagree": 0}, "mean_difference": 0.055, "mean_absolute_difference_as_percent_of_the_mean_size": 0.8, "mean_absolute_difference_in_changes_between_members_as_percent_of_their_mean_size": 6.0}}}, {"quantity": "the threshold at 0 K of dissociative attachment, with the electron on what is lost, in eV", "methods_and_checks": ["A threshold is the least energy that an electron has to bring for the parts at rest, with no barrier or resonance calculated, and a negative one means that the step gives out energy. Single points in PySCF, in a triple-zeta basis with diffuse functions (quadruple zeta for CCSD(T)), on ωB97X-D3(BJ) structures, with a shared spin–orbit shift and, unless the value is vertical, zero-point energy. A member may never have been made. Each ion has the lowest form that any start reached. Other isomers weren't searched for, and may lie lower. Thresholds of attachment aren't checked against measurements."], "members": [{"member": "e⁻ + C2HF → CF + CH⁻", "ωB97M-V": 6.22, "PBE0-D3(BJ)": 6.25, "r²SCAN-D4": 6.05, "B2GP-PLYP-D3(BJ)": 6.33, "CCSD(T)": 6.23}, {"member": "e⁻ + C4H2 → CHCC + CH⁻", "ωB97M-V": 7.44, "PBE0-D3(BJ)": 7.46, "r²SCAN-D4": 7.25, "B2GP-PLYP-D3(BJ)": 7.7, "CCSD(T)": 7.53}, {"member": "e⁻ + HC3N → NCC + CH⁻", "ωB97M-V": 7.9, "PBE0-D3(BJ)": 7.93, "r²SCAN-D4": 7.75, "B2GP-PLYP-D3(BJ)": 8.17, "CCSD(T)": 7.96}], "agreement": {"margin": 0.05, "all methods": {"on_each_member's_sign": {"agree": 3, "disagree": 0}, "on_each_pair's_order": {"agree": 3, "disagree": 0}}, "PBE0-D3(BJ) against ωB97M-V": {"on_each_member's_sign": {"agree": 3, "disagree": 0}, "on_each_pair's_order": {"agree": 3, "disagree": 0}, "mean_difference": 0.0267, "mean_absolute_difference_as_percent_of_the_mean_size": 0.4, "mean_absolute_difference_in_changes_between_members_as_percent_of_their_mean_size": 0.6}, "r²SCAN-D4 against ωB97M-V": {"on_each_member's_sign": {"agree": 3, "disagree": 0}, "on_each_pair's_order": {"agree": 3, "disagree": 0}, "mean_difference": -0.17, "mean_absolute_difference_as_percent_of_the_mean_size": 2.4, "mean_absolute_difference_in_changes_between_members_as_percent_of_their_mean_size": 2.4}, "B2GP-PLYP-D3(BJ) against ωB97M-V": {"on_each_member's_sign": {"agree": 3, "disagree": 0}, "on_each_pair's_order": {"agree": 3, "disagree": 0}, "mean_difference": 0.213, "mean_absolute_difference_as_percent_of_the_mean_size": 3.0, "mean_absolute_difference_in_changes_between_members_as_percent_of_their_mean_size": 9.5}, "CCSD(T) against ωB97M-V": {"on_each_member's_sign": {"agree": 3, "disagree": 0}, "on_each_pair's_order": {"agree": 3, "disagree": 0}, "mean_difference": 0.0533, "mean_absolute_difference_as_percent_of_the_mean_size": 0.7, "mean_absolute_difference_in_changes_between_members_as_percent_of_their_mean_size": 4.8}}}]}